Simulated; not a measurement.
{"formula": "RbK3P2O7", "space_group": "C222_1", "property": "electric field gradients and quadrupole couplings", "method": {"name": "r²SCAN", "program": "dft", "known_error": "In our tests on 74 crystals, 83 quadrupole couplings of various elements lay typically 10% from the measured ones, and within 25% four times in five, though small ones can be far off."}, "notes": ["The gradients are for atoms at rest. Vzz is the tensor's principal value of largest size. A coupling is the size of eQVzz/h, for the isotope's tabulated quadrupole moment Q (Stone, IAEA, INDC(NDS)-0833, 2021). A site's number counts its element's sites in the structure's order.", "The remaining notes are on the crystal's structure and ground state.", "The gap in r²SCAN is typically 20 to 30% too narrow, by our tests."], "structure": {"cell": {"a": 6.026, "b": 10.297, "c": 14.41}, "sites": [["Rb", "4b", 0, 0.0449, 0.25], ["K", "4a", 0.0143, 0, 0], ["K", "8c", 0.0007, 0.3528, 0.0827], ["P", "8c", 0.0126, 0.3165, 0.8573], ["O", "4b", 0, 0.6299, 0.25], ["O", "8c", 0.0709, 0.1735, 0.8567], ["O", "8c", 0.1929, 0.3998, 0.9017], ["O", "8c", 0.2146, 0.3464, 0.6012]], "relaxed_in": "r²SCAN", "starting_structure": "a guess, made by putting other elements into another crystal's structure, and relaxing or resizing it with learned potentials"}, "values": {"sites": {"Rb": {"Vzz_1e21_V_per_m2": -3.12, "asymmetry": 0.16, "isotope": "87Rb", "quadrupole_coupling_size_MHz": 10.1, "highest_NQR_line_MHz": 5.06}, "K1": {"Vzz_1e21_V_per_m2": -1.14, "asymmetry": 0.38, "Vzz_axis": "at 49° to its shortest bond (to O)", "isotope": "39K", "quadrupole_coupling_size_MHz": 1.67, "highest_NQR_line_MHz": 0.855}, "K2": {"Vzz_1e21_V_per_m2": 2.06, "asymmetry": 0.54, "Vzz_axis": "at 80° to its shortest bond (to O)", "isotope": "39K", "quadrupole_coupling_size_MHz": 3.0, "highest_NQR_line_MHz": 1.57}, "P": {"Vzz_1e21_V_per_m2": 6.83, "asymmetry": 0.13}, "O1": {"Vzz_1e21_V_per_m2": 13.4, "asymmetry": 0.34, "isotope": "17O", "quadrupole_coupling_size_MHz": 8.29, "highest_NQR_line_MHz": 2.43}, "O2": {"Vzz_1e21_V_per_m2": 7.8, "asymmetry": 0.16, "isotope": "17O", "quadrupole_coupling_size_MHz": 4.83, "highest_NQR_line_MHz": 1.44}, "O3": {"Vzz_1e21_V_per_m2": 7.8, "asymmetry": 0.13, "isotope": "17O", "quadrupole_coupling_size_MHz": 4.83, "highest_NQR_line_MHz": 1.44}, "O4": {"Vzz_1e21_V_per_m2": 7.86, "asymmetry": 0.12, "isotope": "17O", "quadrupole_coupling_size_MHz": 4.86, "highest_NQR_line_MHz": 1.46}}}, "ground_state": {"method": "r²SCAN", "program": "dft", "energy_above_hull_meV_per_atom": 0, "magnetic_order": "none"}, "run_times": {"this_property": ["r²SCAN single point with electric field gradients (26 atoms, 96 k-points): 20 s on 16 vCPUs (Intel Xeon)."]}}